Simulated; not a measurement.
{"formula": "Mn2Co21B6", "space_group": "Fm-3m", "property": "magnetocrystalline anisotropy and orbital moments", "method": {"name": "r²SCAN with spin–orbit coupling, by second variation with a local stand-in for r²SCAN's exchange–correlation kernel in the spins' response", "program": "dft", "known_error": "We haven't tested its orbital moments against measurements."}, "notes": ["Orbital moments are means over a site's atoms, within atomic spheres, in second variation, and positive where parallel to the atom's spin.", "The finest k-mesh has 125 points, with 157 empty bands and a smearing of 0.1 eV.", "An element's sites are numbered as they come in the structure.", "The remaining notes are on the crystal's structure and ground state.", "r²SCAN puts the magnetic metals Cr, Fe and Co too low in energy beside many of their compounds, so one that has been made can seem unstable, most of all where that element is among its competing phases.", "r²SCAN can give a metal moments that are too large, or that the real one lacks, and can choose the wrong order."], "structure": {"cell": {"a": 10.414}, "sites": [["Mn", "8c", 0.25, 0.25, 0.25], ["Co", "4a", 0, 0, 0], ["Co", "32f", 0.3832, 0.3832, 0.3832], ["Co", "48h", 0, 0.1716, 0.1716], ["B", "24e", 0.2727, 0, 0]], "relaxed_in": "r²SCAN", "starting_structure": "a calculated one from the Materials Project"}, "values": {"anisotropy_constant_MJ_per_m3": null, "spin_magnetisation_T": 1.5, "orbital_moments_μB": {"spins along a": {"Mn": 0.011, "Co1": 0.095, "Co2": 0.056, "Co3": 0.068}}}, "ground_state": {"method": "r²SCAN", "program": "dft", "energy_above_hull_meV_per_atom": 44, "magnetic_order": "ferromagnetic"}, "notes_on_the_results": {"notes": ["Spin–orbit coupling is added to the collinear state by second variation. In r²SCAN the spin moments within atomic spheres are Mn 3.46, Co1 2.13, Co2 1.25, Co3 1.64, B −0.13 μB.", "The crystal and its order are cubic, so to second order in the coupling no direction is favoured. The fourth-order constant that is left isn't calculated. In a metal it is usually some hundredths of a MJ/m³, but can be much more where an atom has a large orbital moment."]}, "run_times": {"this_property": ["r²SCAN single point with force-theorem magnetic anisotropy (29 atoms, 5×5×5 k-mesh, spin-polarised): 59 s on 16 vCPUs (AMD EPYC)."]}}